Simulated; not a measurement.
{"formula": "NH4NaSO4·2H2O", "space_group": "P2_12_12_1", "property": "orbital make-up of the electronic states", "method": {"name": "r²SCAN+rVV10, with Löwdin's projections of the states", "program": "our DFT code", "known_error": "In our tests on 61 crystals, our DFT code and VASP agreed within 0.05 eV on a centre and 1 point on a share nine times in ten, but another choice of orbitals often changes a share by 10 to 60% of itself, and typically moves a centre by 0.1 eV, or by 0.3 for an early metal's d and 0.7 for a metal's p."}, "notes": ["Our DFT code projects the states on free atoms' orbitals, made orthogonal by Löwdin's method, and our own script averages over energy, so counts and shares are approximate.", "A shell's centre is the mean energy of the middle 80% of its filled states, over all its element's atoms, and its marks are the means around their 10% and 90% points. Its count includes its share of the bonds, so a formally empty shell has one too.", "What a shell has below the lowest energy that is counted, as in the 2s bands of N, O and F, is left out, so its count can be short.", "Energies are from the valence-band top, and states are counted down to −12 eV. A shell may have gaps between its marks, so its centre is a mean and needn't be a level. Weight in a distant band can pull a mark far out, and the centre too.", "The shares of the highest filled and the lowest empty state are means over any states that are degenerate with them. Those within 0.3 eV can differ, since a flatter band nearby can outweigh that state.", "The remaining notes are on the crystal's structure and ground state.", "The gap in r²SCAN+rVV10 is typically 20 to 30% too narrow, by our tests."], "caution": "Some of these results are doubtful; see the notes after them.", "values": {"filled_shells": {"N 2p": {"electrons_per_atom": 4.2, "centre_eV": -6.65, "lower_mark_eV": -7.3, "upper_mark_eV": -4.1}, "H 1s": {"electrons_per_atom": 0.4, "centre_eV": -6.75, "lower_mark_eV": -7.7, "upper_mark_eV": -4.8}, "S 3p": {"electrons_per_atom": 1.2, "centre_eV": -5.61, "lower_mark_eV": -7.0, "upper_mark_eV": -3.7}, "O 2p": {"electrons_per_atom": 5.0, "centre_eV": -2.65, "lower_mark_eV": -6.6, "upper_mark_eV": -0.2}}, "shares_within_0.3_eV_of_the_valence_band_top_percent": {"O 2p": 98, "N 2p": 1, "the rest": 1}, "shares_within_0.3_eV_of_the_conduction_band_bottom_percent": {"H 1s": 32, "O 2p": 2, "the rest": 66}, "shares_of_the_highest_filled_state_percent": {"O 2p": 97, "N 2p": 2, "the rest": 1}, "shares_of_the_lowest_empty_state_percent": {"H 1s": 31, "O 2p": 1, "the rest": 68}}, "structure": {"cell": {"a": 6.193, "b": 8.011, "c": 12.637}, "sites": [["Na", "4a", 0.0813, 0.2315, 0.4873], ["N", "4a", 0.1361, 0.1451, 0.1568], ["H", "4a", 0.0011, 0.2203, 0.1582], ["H", "4a", 0.1268, 0.6001, 0.824], ["H", "4a", 0.1601, 0.4724, 0.9133], ["H", "4a", 0.1407, 0.0665, 0.2215], ["H", "4a", 0.2065, 0.7676, 0.1981], ["H", "4a", 0.2675, 0.5934, 0.1527], ["H", "4a", 0.1385, 0.0769, 0.0876], ["H", "4a", 0.2661, 0.2253, 0.1578], ["S", "4a", 0.1235, 0.1071, 0.884], ["O", "4a", 0.0731, 0.5828, 0.6828], ["O", "4a", 0.1087, 0.2668, 0.9403], ["O", "4a", 0.1406, 0.9677, 0.9607], ["O", "4a", 0.1718, 0.592, 0.8977], ["O", "4a", 0.1833, 0.8939, 0.3133], ["O", "4a", 0.1955, 0.6985, 0.1347]], "relaxed_in": "r²SCAN+rVV10", "starting_structure": "a measured one from the Crystallography Open Database"}, "ground_state": {"method": "r²SCAN+rVV10", "program": "our DFT code", "energy_above_hull_meV_per_atom": 1, "magnetic_order": "none"}, "notes_on_the_results": {"notes": ["The rest of the states lies in shells that aren't named, such as most elements' outer s, or in no orbital, as between the atoms. At the conduction-band bottom it is so large that the named shells are a poor description. Most metals' empty p shells aren't projected on, so their neighbours' counts and shares take in part of that weight.", "The remaining notes are on the crystal's structure and ground state.", "Its volume ends 5% smaller than in the measured structure from which it began. The calculation leaves out thermal and zero-point expansion."]}, "run_times": {"this_property": ["Our DFT code, r²SCAN+rVV10 single point with density of states (68 atoms, 36 k-points, 315-point k-mesh for the density of states): 2.0 min on 16 vCPUs (AMD EPYC)."]}}